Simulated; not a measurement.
{"formula": "K3ErY2O6", "space_group": "C2/m", "property": "refractive index and optical absorption", "method": {"name": "r²SCAN by independent particles, moved to HSE06's gap, without excitons, local fields, phonons or spin–orbit coupling", "program": "our DFT code", "known_error": "We have no test with 4f electrons held in the core, and in our tests on 54 other crystals with direct gaps over 1.2 eV, it missed the refractive index measured below the gap by 3% on average."}, "notes": ["The 4f electrons of Er are held in the core, so every transition from or to them is missing, and the real crystal can absorb light below these onsets.", "Coordinates of k are in the reciprocal axes of the conventional cell.", "The remaining notes are on the crystal's structure and ground state.", "Er is calculated as trivalent, with its 4f electrons held in the core, so their moment and levels are left out. Its PAW file is pslibrary's, regenerated with an added f projector that was set by agreement with VASP.", "The gap in r²SCAN is usually too narrow, but the 4f levels that are left out, above all Pr's and Tb's, can really lie inside a wide gap, and make the real one narrower still."], "structure": {"cell": {"a": 5.959, "b": 10.321, "c": 6.501, "beta": 107.79}, "sites": [["K", "2a", 0, 0, 0], ["K", "4g", 0, 0.3338, 0], ["Er", "2d", 0, 0.5, 0.5], ["Y", "4h", 0, 0.1667, 0.5], ["O", "4i", 0.2316, 0, 0.6856], ["O", "8j", 0.227, 0.3349, 0.6857]], "relaxed_in": "r²SCAN", "starting_structure": "a calculated one from the Alexandria database"}, "values": {"refractive_index_at_long_wavelengths": 1.79, "electronic_permittivity": 3.22, "refractive_index_at_589_nm": 1.82, "refractive_index_at_589_nm_by_polarisation": {"perpendicular to the ab plane": 1.77, "along a": 1.84, "along b": 1.84}, "birefringence_at_long_wavelengths": 0.066, "birefringence_at_589_nm": 0.071, "abbe_number": 44, "onset_of_direct_absorption_at_1_per_μm_eV": 5.87, "onset_above_band_gap_eV": 0.25, "onset_of_direct_absorption_at_10_per_μm_eV": 6.0, "direct_absorption_at_589_nm_per_μm": 0, "efficiency_of_an_ideal_solar_cell_0.5_μm_thick_by_direct_absorption_percent": 0.0}, "ground_state": {"method": "r²SCAN", "program": "our DFT code", "energy_above_hull_meV_per_atom": 1, "magnetic_order_without_4f_moments": "none"}, "notes_on_the_results": {"notes": ["Every transition is moved up by 1.06 eV, which makes the least direct gap 5.74 eV, as in HSE06. The band gap in HSE06 is 5.62 eV, and without phonons nothing is absorbed between the two.", "The transition across r²SCAN's least direct gap, at the zone-boundary point k = (0.5, 0.5, −0.5), is forbidden or nearly so: its Kane energy 2|p|²/m is under 0.01 eV. The first transition at that point whose mean Kane energy is 1 eV or more lies 0.16 eV higher.", "The polarisations' onsets lie close together: their spread, from where one reaches 1 per μm to where all do, is 0.02 eV.", "Up to 13 eV, the mean ε₂, smoothed by 0.1 eV, has peaks of 2.9 at 7.1 eV, 2.8 at 8.5 eV, 4.3 at 10.2 eV and 4.3 at 11.7 eV.", "The onsets share the error of HSE06's gap. In our tests on crystals other than halides to which it gave 4 to 6 eV, HSE06 missed 14 measured band gaps by 0.4 eV on average, nearly always too narrow, and 28 edges of absorption by as much, either way."]}, "run_times": {"this_property": ["Our DFT code, HSE06 single point with band energies (12 atoms, 30 k-points, bands at 6 k-points): 1.9 min on 16 vCPUs (Intel Xeon).", "Our DFT code, r²SCAN single point with independent-particle optics (12 atoms, 100 k-points, 103 bands, k·p interpolation between the k-points): 98 s on 4 vCPUs (Intel Xeon).", "Our DFT code, r²SCAN single point with independent-particle optics (12 atoms, 100 k-points, 1 k-point for the optics, 40 empty bands): 38 s on 4 vCPUs (Intel Xeon).", "Together these used 40 vCPU-minutes."]}}